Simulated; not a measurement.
{"formula": "VMoO5", "space_group": "P4/nmm", "property": "relaxed structure and ground state", "method": {"name": "PBEsol", "program": "dft", "in_general": "The crystal is relaxed with density functional theory in a plane-wave PAW code, using PBEsol, a GGA functional, with spin. DFT starts from a learned potential's guess (PET-MAD or PET-OMat) where that lies near the starting structure, and from the starting structure too where the guess goes far. A few collinear magnetic orders are tried wherever a moment survives, and the relaxation keeps the starting symmetry unless such an order lowers it. All this is at 0 K, for perfectly ordered crystals, without zero-point energy, spin–orbit coupling, a Hubbard U or long-range dispersion forces."}, "structure": {"origin_choice": 2, "cell": {"a": 6.595, "c": 4.423}, "sites": [["V", "2c", 0.25, 0.25, 0.3361], ["Mo", "2a", 0.75, 0.25, 0], ["O", "2c", 0.25, 0.25, 0.6968], ["O", "8i", 0.25, 0.532, 0.2338]], "relaxed_in": "PBEsol", "starting_structure": "a measured one from the Crystallography Open Database", "before_relaxation": {"space_group": "P4/n", "origin_choice": 2, "cell": {"a": 6.608, "c": 4.265}, "sites": [["V", "2c", 0.25, 0.25, 0.3395], ["Mo", "2a", 0.25, 0.75, 0], ["O", "2c", 0.25, 0.25, 0.7327], ["O", "8g", 0.0377, 0.7034, 0.7597]]}}, "values": {"volume_Å3_per_atom": 13.74, "density_g_per_cm3": 3.92, "formation_energy_eV_per_atom": -2.153, "band_gap_eV": 0.41, "least_direct_gap_eV": 0.41, "magnetic_order": "antiferromagnetic", "net_spin_moment_μB_per_formula_unit": 0.0, "largest_atomic_spin_moment_μB": 0.42}, "measured": ["The calculation began from the structure of COD 1535988 (Acta Chemica Scandinavica 20, 722, 1966)."], "notes_on_the_results": {"notes": ["Relaxed VMoO₅: space group P4/nmm, 14 atoms in the primitive cell, 13.74 Å³ per atom, 3.92 g/cm³", "The crystal began in space group P4/n with 14 atoms in the primitive cell, and ended within 0.03 Å of this higher symmetry.", "Neighbours: V has 5 O (1 at 1.60 and 4 at 1.91 Å) [VO₅ square pyramid]. Mo has 4 O at 1.77 Å [MoO₄ tetrahedron]. O1 has 1 V at 1.60 Å. O2 has 1 Mo at 1.77 Å and 1 V at 1.91 Å (Mo–O–V 158°). The shortest V–Mo distance is 3.62 Å.", "The strongest bonds, judged by their lengths, form layers, and the shortest contact between those is V–O at 2.83 Å.", "DFT ends in this structure both from the starting structure and from a learned potential's guess.", "Formation energy: −2.153 eV per atom, from bcc V (space group Im-3m), bcc Mo (space group Im-3m) and O₂ molecules.", "Magnetism: antiferromagnetic, with no net moment. Spins are opposed in all of the V–V pairs at 4.42 Å and in none at 4.88 Å. The spins form (001) layers 1.4 to 3.0 Å apart, two up and two down. The moments within atomic spheres, whose radii are about 0.4 of each atom's shortest bond and so grow with it, are V ±0.42, O1 ±0.05 μB.", "This is the lowest state found from eight collinear starts. On the structure relaxed from parallel spins, rougher runs with fewer k-points give the states these energies in meV per V, by the share of V–V pairs that are opposed: this order (all at 4.44 Å and none at 4.87 Å), −55; none at 4.44 Å and all at 4.87 Å, −55; parallel (0.2 μB on V), 0; all at 4.44 Å and all at 4.87 Å (0.2 μB on V), +0.1. With each relaxed and with the full k-points, this state lies 60 meV per V below parallel spins. The list leaves out further states, from +1.1 up. In the list, the states at 0 and +0.1 are metals.", "Band gap (PBEsol): 0.41 eV, direct. That is in the zone of the magnetic cell, which is twice as large as the crystal's primitive cell and folds its bands."]}, "run_times": {"this_calculation": ["PBEsol single point, 8 runs: from 4 s (14 atoms, 128 k-points, light settings) to 13 s (28 atoms, 64 k-points, spin-polarised, light settings) on 4 vCPUs (AMD EPYC), summing to 64 s.", "PBEsol single point, 2 runs (28 atoms, 64 k-points, spin-polarised, light settings): 12 to 13 s each on 16 vCPUs (AMD EPYC).", "PBEsol relaxation, 6 runs: from 10 s (28 atoms, 96 k-points, spin-polarised, 2 steps) to 26 s (28 atoms, 64 k-points, spin-polarised, 10 steps) on 16 vCPUs, summing to 1.7 min.", "PBEsol relaxation, 2 runs (14 atoms, 72 k-points, spin-polarised, 9 steps): 13 to 55 s each on 4 vCPUs.", "PBEsol single point with band energies, 2 runs (28 atoms, 96 k-points, spin-polarised): 10 s (bands at 6 k-points) and 15 s (bands at 52 k-points) on 16 vCPUs (AMD EPYC).", "Together these used 50 vCPU-minutes."]}}